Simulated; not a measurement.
{"formula": "CaWO4", "space_group": "I4_1/a", "property": "relaxed structure and ground state", "method": {"name": "r²SCAN", "program": "VASP 6.6.1", "in_general": "The crystal is relaxed with density functional theory in VASP, a plane-wave PAW code, using r²SCAN, a meta-GGA functional, with spin. DFT starts from a learned potential's guess (PET-MAD or PET-OMat) where that lies near the starting structure, and from the starting structure too where the guess goes far. A few collinear magnetic orders are tried wherever a moment survives, and the relaxation keeps the starting symmetry unless such an order lowers it. All this is at 0 K, for perfectly ordered crystals, without zero-point energy, spin–orbit coupling, a Hubbard U or long-range dispersion forces. VASP gives the energies, forces and stresses, and our own optimiser moves the atoms and the cell, with the stress corrected for the finite cutoff."}, "values": {"volume_Å3_per_atom": 12.98, "density_g_per_cm3": 6.14, "formation_energy_eV_per_atom": -2.878, "cohesive_energy_eV_per_atom": 6.43, "band_gap_eV": 4.58, "least_direct_gap_eV": 4.58, "magnetic_order": "none"}, "structure": {"origin_choice": 2, "cell": {"a": 5.24, "c": 11.345}, "sites": [["Ca", "4a", 0, 0.25, 0.125], ["W", "4b", 0, 0.25, 0.625], ["O", "16f", 0.1549, 0.009, 0.711]], "relaxed_in": "r²SCAN", "starting_structure": "a measured one from the Crystallography Open Database", "before_relaxation": {"space_group": "I4_1/a", "origin_choice": 2, "cell": {"a": 5.243, "c": 11.374}, "sites": [["Ca", "4a", 0, 0.25, 0.125], ["W", "4b", 0, 0.25, 0.625], ["O", "16f", 0.1488, 0.0038, 0.7159]]}}, "measured": ["Measured at an unlisted temperature: a = 5.243 Å and c = 11.374 Å (Hazen et al., Journal of Physics and Chemistry of Solids, 1985; COD 9009627). The relaxed volume is 0.4% smaller. In the measured cell, the relaxed fractional coordinates put every atom within 0.07 Å of its measured place."], "notes_on_the_results": {"notes": ["Relaxed CaWO₄: space group I4_1/a, 12 atoms in the primitive cell, 12.98 Å³ per atom, 6.14 g/cm³", "Neighbours: Ca has 8 O (4 at 2.44 and 4 at 2.46 Å) [CaO₈ triangular dodecahedron]. W has 4 O at 1.79 Å [WO₄ tetrahedron, angles 107 to 114°]. O has 1 W at 1.79 Å and 2 Ca at 2.44 and 2.46 Å. The shortest Ca–W distance is 3.71 Å, Ca–Ca 3.86 Å and W–W 3.86 Å.", "Formation energy: −2.878 eV per atom, from fcc Ca (space group Fm-3m), bcc W (space group Im-3m) and O₂ molecules.", "Cohesive energy: 6.43 eV per atom, from free atoms. The elements' own are Ca 2.09, W 7.98, O 2.81. These all leave out spin–orbit coupling, which usually lowers a free atom's energy more than a bound one's, and so would probably lower the crystal's cohesive energy by up to about 0.06 eV per atom.", "Magnetism: no moments survive from a start with parallel spins.", "Band gap (r²SCAN): 4.58 eV, direct, at Γ."]}, "run_times": {"this_calculation": ["VASP, r²SCAN single point, 2 runs (12 atoms): 1.8 min (32 k-points, spin-polarised, light settings) and 2.4 min (128 k-points) on 4 vCPUs (AMD EPYC).", "The learned potential PET-OMat, finite-difference Hessian to precondition DFT's relaxation (12 atoms): 9 s on 4 vCPUs (AMD EPYC).", "VASP, r²SCAN relaxation (12 atoms, 32 k-points, 2 steps): 2.4 min on 4 vCPUs (AMD EPYC).", "VASP, r²SCAN single point with band energies (12 atoms, 75 k-points, bands at 83 k-points): 4.5 min on 4 vCPUs (Intel Xeon).", "Together these used 45 vCPU-minutes."]}}